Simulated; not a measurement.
{"formula": "NiIr2Cu", "space_group": "P4mm", "property": "optical response and colour of a metal", "method": {"name": "r²SCAN", "program": "dft", "known_error": "In our tests on 21 metals, its reflectance near 633 nm missed the measured one by 4 percentage points in the median, but by 19 to 28 in copper, TiN and AuAl₂, and in an earlier test by 38 in VN."}, "notes": ["The spectrum is that of independent particles, without local fields or spin–orbit coupling. The free electrons' damping isn't calculated, but taken as 0.1 eV. The transitions between bands are smeared by 0.1 eV, and their lifetimes, which would smooth peaks and dips, are left out.", "A reflectance is a flat surface's at normal incidence, and the colour is that of its mirror reflection in daylight. They and ε are means over polarisations. The film is free-standing and has that mean ε, and the sunlight is AM1.5G. The sphere is far smaller than the wavelength, and a value for a range is a mean over photon energy.", "r²SCAN puts the filled d bands of Cu too high, so any transitions from them begin too low, in a true metal by some tenths of an eV. These are the figures of the magnetic order that is given, and can change much with that order. The plasma energy and colour can be far off if the moments are false.", "The lowest plasmon is taken as the first energy at which ε₁ rises through zero with an ε₂ under 2, or under 5 if that zero is sharp."], "caution": "The crystal's structure or ground state is in some doubt; see the notes after the results.", "structure": {"cell": {"a": 2.7, "c": 6.968}, "sites": [["Ni", "1a", 0, 0, 0], ["Ir", "1a", 0, 0, 0.488], ["Ir", "1b", 0.5, 0.5, 0.7534], ["Cu", "1b", 0.5, 0.5, 0.2271]], "relaxed_in": "r²SCAN", "starting_structure": "a calculated one from the Alexandria database"}, "values": {"unscreened_plasma_energy_of_free_electrons_eV": 4.9, "least_unscreened_plasma_energy_over_polarisations_eV": 4.64, "polarisation_of_plasmon_and_onset": "none, as they are those of the mean ε", "lowest_plasmon_eV": null, "interband_onset_eV": null, "reflectance_percent": {"450 nm": 66, "550 nm": 73, "633 nm": 74, "650 nm": 74}, "permittivity_at_633_nm": {"ε1": -22, "ε2": 34}, "interband_ε2": {"0.5 eV": 136, "0.75 eV": 98, "1 eV": 108, "1.25 eV": 75, "1.5 eV": 50, "2 eV": 32, "3 eV": 16, "5 eV": 6.1}, "plasmonic_quality_−ε1/ε2_at_633_nm": 0.65, "colour_CIELAB": {"L*": 88, "a*": -1, "b*": 5, "C*": 5}, "sunlight_absorbed_by_an_opaque_piece_percent": 26, "daylight_through_a_10_nm_film_percent": 13, "width_of_hyperbolic_range_eV": 0.0, "absorption_of_a_small_sphere_in_water_um2_per_um3": {"400 to 700 nm": 10, "700 to 1350 nm": 2.1}, "mean_interband_ε2_from_800_to_2500_nm": 92}, "ground_state": {"method": "r²SCAN", "program": "dft", "energy_above_hull_meV_per_atom": 74, "magnetic_order": "ferromagnetic", "kind_of_order_is_decided_in_this_method": false}, "notes_on_the_results": {"notes": ["The free electrons' plasma energy is 4.90 eV (5.0 across c and 4.6 along c). The mean ε₁ first rises through zero at 0.74 eV, but with an ε₂ of 104 that is too damped to count as a plasmon. The mean ε has no plasmon up to 24 eV.", "The mean ε₂ of the transitions between bands is already over 1 at 0.3 eV, the lowest energy that is looked at, so no onset is given.", "The absorption of a small sphere of it in water has no strong, clear peak between 0.5 and 5 eV, but rises to 82 μm² per μm³ by 5 eV. The sphere's plasmon needs ε₁ near −3.5 and a small ε₂.", "From 7.14 eV to 7.52 eV, ε₁ is negative for one polarisation and positive for another, and that is the widest of several such stretches. But to count as hyperbolic it has to be larger in size than ε₂ in both, and no such range is 0.05 eV wide. Within that stretch it comes nearest at 7.28 eV, where ε is 0.19 + 4.3i across c and −0.73 + 4.6i along c.", "The remaining notes are on the crystal's structure and ground state.", "The magnetic order is undecided, since the lowest states are too close to rank with confidence. DFT often gives a metal weak moments that the real one lacks, so this one's may not be real."]}, "run_times": {"this_property": ["r²SCAN single point with independent-particle optics (4 atoms, 4,056 k-points, 1,014-point k-mesh for the optics, 69 bands, k·p interpolation between the k-points, spin-polarised): 3.1 min on 4 vCPUs (Intel Xeon)."]}}